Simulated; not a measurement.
{"formula": "K3Cu2CoF9", "space_group": "P4/mmm", "property": "Bader charges", "method": {"name": "r²SCAN+U (U = 3 eV on Cu and 2.3 eV on Co), with Bader's analysis of the density", "program": "our DFT code", "known_error": "In our tests on over 100 crystals, our DFT code's and VASP's mean charges of an element differed by 0.01 e in the median, and by about 0.3 e at most, in perchlorates, where our DFT code's match a calculation with all the electrons."}, "notes": ["Sites are numbered by element in the order of the structure's list, and are given only where an element's atoms differ by 0.05 e or more.", "A Bader charge is not an oxidation state: in a salt it's usually smaller, and in an alloy it also counts how the atoms share the space.", "Our own script averages the atoms' charges, and gives any maximum of the density on a bond between two like atoms of a non-metal or metalloid to those atoms.", "The remaining notes are on the crystal's structure and ground state.", "In our tests on five chlorides and bromides, the gap in r²SCAN with a U was up to 1.5 eV too narrow. We have tested no fluoride, whose gap may be several eV too narrow.", "r²SCAN+U can choose the wrong magnetic order, or give one to a crystal that really has none.", "Where Cu is beyond divalent, the gap and the moments can be false: r²SCAN with a U gave both to LaCuO₃, whose films are paramagnetic metals (Wang et al., arXiv:2504.07369, 2025)."], "structure": {"cell": {"a": 4.11, "c": 11.703}, "sites": [["K", "1a", 0, 0, 0], ["K", "2g", 0, 0, 0.3259], ["Cu", "2h", 0.5, 0.5, 0.164], ["Co", "1d", 0.5, 0.5, 0.5], ["F", "1c", 0.5, 0.5, 0], ["F", "2e", 0, 0.5, 0.5], ["F", "2h", 0.5, 0.5, 0.3272], ["F", "4i", 0, 0.5, 0.1642]], "relaxed_in": "r²SCAN+U (U = 3 eV on Cu and 2.3 eV on Co)", "starting_structure": "a calculated one, made by putting other elements into a structure from the Materials Project or the Crystallography Open Database and relaxing it with the learned potential PET-OMat"}, "values": {"mean_charges_e": {"K": 0.9, "Cu": 1.45, "Co": 1.55, "F": -0.79}, "charges_of_unlike_sites_e": {"F1": -0.76, "F2": -0.81, "F3": -0.78, "F4": -0.8}, "mean_basin_volumes_Å3": {"K": 17.5, "Cu": 8.4, "Co": 9.0, "F": 13.3}}, "ground_state": {"method": "r²SCAN+U", "program": "our DFT code", "energy_above_hull_meV_per_atom": 19, "magnetic_order": "antiferromagnetic"}, "run_times": {"this_property": ["Our DFT code, r²SCAN+U single point with Bader charges (30 atoms, 100 k-points, spin-polarised): 96 s on 16 vCPUs (Intel Xeon)."]}}